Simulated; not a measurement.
{"formula": "Ba3ZrF10", "space_group": "Cmcm", "property": "lattice thermal conductivity", "of": {"temperature_K": 300}, "method": {"name": "the phonons' Boltzmann equation with three-phonon, four-phonon and isotope scattering, and wave-like tunnelling between branches, on forces from r²SCAN", "program": "The DFT code, phono3py 4.13 and FourPhonon 1.3, with our own scripts for the force constants", "known_error": "In our test of r²SCAN near 300 K on 7 crystals with such strongly damped phonons, it was typically a factor of 1.4 from the measured value, and mostly too low."}, "notes": ["The crystal is taken as perfectly ordered, and any mixing of its elements on one kind of site, as in a solid solution, would usually lower the conductivity, and greatly if their masses differ widely.", "The conductivity is a mean over directions, for the perfect lattice as it is at 0 K, whether or not that survives to this temperature.", "The force constants were fitted to the forces in 50 randomly displaced supercells, with Born charges found by perturbation theory with r²SCAN.", "The strongest bonds set the cubic forces' share, which says little of a loosely held atom.", "The carriers' medians are weighted by the heat that each mode carries, and that of the free path needn't be the product of the other two. These medians follow whichever modes still carry the heat, so more scattering can raise them.", "Branches are counted from the lowest at each wavevector.", "The phonons' mesh has 210 wavevectors, and a listed mode's share of the heat is that of all its equivalent wavevectors together. The modes nearest Γ also stand for the longer waves that the mesh misses, so their shares, and those of the lowest frequencies, depend on the mesh. The four-phonon rates are sampled at random, so the lifetime and share of a mode that is scattered mostly that way can be far off.", "Tunnelling between branches is in the conductivity, and is left out of the shares of the heat and of the medians.", "An element's sites are numbered in the order in which the structure lists them.", "Wavevectors q are in the reciprocal axes of the conventional cell. After ≡ comes the shortest equivalent one.", "The remaining notes are on the crystal's structure and ground state.", "The gap of a halide in r²SCAN is typically 25 to 35% too narrow, by our tests."], "caution": "Some of these results are doubtful; see the notes after them.", "values": {"conductivity_W_per_m_K": 0.95, "conductivity_by_axis_W_per_m_K": {"a": 0.92, "b": 0.74, "c": 1.2}, "isotopically_pure_conductivity_W_per_m_K": 0.95, "conductivity_in_100_nm_grains_W_per_m_K": 0.89, "conductivity_by_axis_within_one_100_nm_grain_W_per_m_K": {"a": 0.86, "b": 0.68, "c": 1.1}, "frequency_below_which_heat_is_carried_in_100_nm_grains_cm-1": {"50%": 60, "90%": 392}, "percent_of_heat_by_the_lowest_three_branches_in_100_nm_grains": 45, "lattice_thermal_diffusivity_mm2_per_s": 0.41, "isochoric_heat_capacity_MJ_per_m3_K": 2.31, "heat_carriers": {"median_free_path_nm": 2.2, "median_speed_km_per_s": 2.0, "median_lifetime_ps": 1.6, "percent_of_heat_capacity_that_carries_half_the_heat": 1.2}, "frequency_below_which_heat_is_carried_cm-1": {"50%": 51, "90%": 370}, "percent_of_heat_by_frequency_cm-1": {"0 to 50": 49, "50 to 100": 19, "100 to 150": 7, "150 to 200": 4, "200 to 250": 4, "250 to 300": 2, "300 to 350": 4, "350 to 400": 3, "400 to 450": 3, "450 to 500": 4, "over 500": 2}, "percent_of_heat_by_branch": {"1": 8, "2": 26, "3": 16, "4": 2, "5": 3, "6": 2, "7 to 84": 43}, "modes_that_carry_the_most_heat": [{"branch": 3, "at": "q = (0, 1/3, 0)", "equivalent_wavevectors": 2, "frequency_cm-1": 36, "speed_km_per_s": 4.2, "lifetime_ps": 8.1, "percent_of_heat": 5.2}, {"branch": 3, "at": "q = (1/5, 0, 0)", "equivalent_wavevectors": 2, "frequency_cm-1": 27, "speed_km_per_s": 4.3, "lifetime_ps": 12, "percent_of_heat": 5.2}, {"branch": 2, "at": "q = (1/5, 1/3, 0)", "equivalent_wavevectors": 4, "frequency_cm-1": 22, "speed_km_per_s": 2.1, "lifetime_ps": 13, "percent_of_heat": 3.4}, {"branch": 3, "at": "q = (0, 0, 1/7)", "equivalent_wavevectors": 2, "frequency_cm-1": 33, "speed_km_per_s": 4.0, "lifetime_ps": 5.1, "percent_of_heat": 2.8}, {"branch": 2, "at": "q = (0, 1/3, 0)", "equivalent_wavevectors": 2, "frequency_cm-1": 19, "speed_km_per_s": 2.3, "lifetime_ps": 13, "percent_of_heat": 2.5}, {"branch": 2, "at": "q = (0, 1/3, 1/7)", "equivalent_wavevectors": 4, "frequency_cm-1": 25, "speed_km_per_s": 2.1, "lifetime_ps": 9.5, "percent_of_heat": 2.5}, {"branch": 2, "at": "q = (0, 0, 1/7)", "equivalent_wavevectors": 2, "frequency_cm-1": 19, "speed_km_per_s": 2.4, "lifetime_ps": 12, "percent_of_heat": 2.4}, {"branch": 2, "at": "q = (1/5, 0, 0)", "equivalent_wavevectors": 2, "frequency_cm-1": 14, "speed_km_per_s": 2.4, "lifetime_ps": 18, "percent_of_heat": 2.4}], "heat_capacity_weighted_anharmonic_linewidth_percent_of_frequency": 7.0, "cubic_forces_at_classical_thermal_displacements_percent_of_harmonic": 18, "four_phonon_percent_of_heat_carrying_phonons_scattering": 20, "tunnelling_percent_of_conductivity": 46}, "structure": {"cell": {"a": 10.989, "b": 13.303, "c": 6.093}, "sites": [["Ba", "4c", 0, 0.1116, 0.25], ["Ba", "8g", 0.2139, 0.3882, 0.25], ["Zr", "4c", 0, 0.6795, 0.25], ["F", "8e", 0.1386, 0, 0], ["F", "8f", 0, 0.3979, 0.0404], ["F", "8g", 0.1628, 0.5955, 0.25], ["F", "16h", 0.1171, 0.2313, 0.5399]], "relaxed_in": "r²SCAN", "starting_structure": "a calculated one from the Materials Project"}, "ground_state": {"method": "r²SCAN", "program": "dft", "energy_above_hull_meV_per_atom": 3, "magnetic_order": "none"}, "notes_on_the_results": {"notes": ["The conductivity would be 19% higher without four-phonon scattering, and unchanged in the relaxation-time approximation.", "Our own correction for the longest sound waves, which phono3py's mesh samples poorly, gives 8% of the conductivity.", "The grains' walls are taken to scatter every phonon. The conductivity in grains includes 0.44 W/(m K) of tunnelling, which was calculated again with the walls' scattering added to the modes' widths. The values by axis within one grain include tunnelling.", "Tunnelling isn't calculated again for the mean values without four-phonon scattering and with one isotope of each element, but is held at 0.44 W/(m K).", "By the fitted force constants, the lowest optical mode at Γ is 40 cm⁻¹, moving the atoms mostly along c, with 73% of its kinetic energy on Ba (73% on Ba2) and 27% on F; and the lowest mode of the waves that double the cell, at the zone-boundary point q = (1, 0, 0) ≡ (0, 1, 0), is 25 cm⁻¹, with 80% of its kinetic energy on F (43% on F2 and 20% on F4) and 19% on Ba (12% on Ba2). Under 40 cm⁻¹ the fit can be off by tens of cm⁻¹, and can hide a weak instability. A mode can be low because its atoms are heavy, so these shares needn't show which atom is held most loosely.", "At 300 K its phonons are strongly damped. Heat then also shifts their frequencies, which is left out, and can change the value by a third or more.", "A separate calculation of its harmonic spectrum, by frozen waves, found no imaginary mode at its own wavevectors."]}, "run_times": {"this_property": ["Drawing of randomly displaced supercells: 3 s on 4 vCPUs (AMD EPYC).", "r²SCAN single point, 52 runs: from 9 s (112 atoms, 2 k-points) to 27 s (140 atoms, 4 k-points) on 16 vCPUs, summing to 14 min.", "r²SCAN single point, 2 runs (84 atoms, 2 k-points): 17 s each on 4 vCPUs (AMD EPYC).", "r²SCAN DFPT permittivity and Born charges with their ground state (28 atoms, 24 k-points, further k-points of its own for the field's response): 15 s on 16 vCPUs (AMD EPYC).", "phono3py and FourPhonon, phonon Boltzmann transport with three-phonon scattering and randomly sampled four-phonon processes, after a fit of force constants to given forces (28 atoms, 210 three-phonon q-points): 5.0 min on 16 vCPUs (AMD EPYC).", "Together these used 5.1 vCPU-hours."]}}